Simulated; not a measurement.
{"material": "amorphous Ti₀.₈Be₀.₂O₁.₁N₀.₄₇ on GaN", "family": "amorphous insulators on GaN and silicon carbide", "design": {"channel": "GaN", "host": "Ti", "guest": "Be", "share": 0.2, "nitrogen": 0.3}, "what": "one cell of amorphous Ti₀.₈Be₀.₂O₁.₁N₀.₄₇", "formula": "Be9Ti35N20O49", "method": "Quenched from the melt with the learned potential PET-MAD, which also gave the vibrations, and relaxed with its cell in r²SCAN (our DFT code). The gap with vibrations is from one snapshot, so its difference from the gap at rest is noisy. A gap is at Γ. It passes over one filled level for every 20 anions, and up to as many empty ones that are spread over fewer than ten atoms. The optical permittivity is from r²SCAN in VASP.", "check_against_measurements": {"summary": "Barriers for holes were compared with 18 photoemission values from three groups, mostly of simple oxides on GaN. A change of insulator within one group's values was 0.63 eV off, against 1.03 eV for predicting no change, but among the metal oxides alone it was hardly better than predicting no change. Barriers for electrons failed the same check (1.6 eV off, no better than no change), and oxynitrides, the interface's own dipole and the other properties are unchecked.", "properties": {"barrier for holes": {"bar": "missed, with an error in a change of 0.63 eV, where 0.5 was allowed and predicting no change gives 1.03", "least_change_taken_as_resolved": "0.65 eV"}}, "failed": {"barrier for electrons": "an error in a change of 1.63 eV, against a bar of 0.50 and 1.60 for predicting no change"}}, "known_limit": "Against 12 measured cases on GaN and SiC, ten of this method's conduction edges were within about 0.8 eV, as often high as low. MgO's was about 3 eV too low, and that of an oxide of Al and Ti 1.5 eV too high. So a change in the barrier for electrons between insulators was no better than predicting none.", "caveats": ["By our own rule, a cell is partly crystallised if its cations' strongest Bragg peak is over half a perfect crystal's. Glassy ones have 0.15 to 0.4 of it, and some lie between.", "The hybrid's gaps of these glasses can miss those of real films by about 2 eV either way. Silica's is 9.9 eV against a measured 8.9 (Afanas'ev and Stesmans, 2000), and MgO's barriers on GaN are 2.3 eV for holes and 0.1 for electrons, against a measured 1.2 and 2.8 (Supardan and colleagues, 2019)."], "quench_ps": 14.4, "partly_crystallised": false, "gap_ev": {"r2scan": 2.349, "hse06": 3.256, "dielectric_dependent_pbe0": 3.301, "dielectric_dependent_pbe0_with_vibrations": 3.095}, "cations": {"Be": {"anions_around": 3.444, "median_bond_angstrom": 1.624}, "Ti": {"anions_around": 5.657, "median_bond_angstrom": 1.967}}, "largest_force_left_ev_angstrom": 0.036, "structure_from_learned_potential": {"lattice_angstrom": [[10.727, 0.0, 0.0], [0.0, 10.727, 0.0], [0.0, 0.0, 10.727]], "sites_fractional": [["Be", 0.9458, 0.7716, 0.5712], ["O", 0.5712, 0.2187, 0.2707], ["N", 0.8068, 0.9776, 0.3355], ["O", 0.9253, 0.2743, 0.7499], ["O", 0.5384, 0.3, 0.5513], ["Be", 0.2444, 0.7038, 0.3196], ["Be", 0.2311, 0.7636, 0.6966], ["N", 0.9547, 0.4444, 0.5842], ["O", 0.357, 0.4381, 0.7885], ["O", 0.3847, 0.7557, 0.7401], ["N", 0.0567, 0.6625, 0.0504], ["Ti", 0.1783, 0.9369, 0.9055], ["Ti", 0.0274, 0.6244, 0.2276], ["O", 0.7136, 0.063, 0.6374], ["O", 0.4481, 0.0876, 0.0572], ["N", 0.6582, 0.4347, 0.1421], ["Ti", 0.7001, 0.8271, 0.2709], ["Ti", 0.3781, 0.381, 0.6085], ["O", 0.3365, 0.9948, 0.8433], ["Be", 0.2608, 0.1648, 0.6813], ["O", 0.456, 0.7598, 0.4964], ["O", 0.6597, 0.6856, 0.1617], ["Be", 0.4092, 0.6221, 0.476], ["Ti", 0.0492, 0.297, 0.607], ["O", 0.1208, 0.6704, 0.6543], ["Ti", 0.8212, 0.5456, 0.5115], ["N", 0.5938, 0.5677, 0.8654], ["O", 0.7573, 0.9238, 0.0853], ["O", 0.3885, 0.3909, 0.1459], ["O", 0.4363, 0.5364, 0.6045], ["O", 0.1215, 0.0169, 0.3721], ["Ti", 0.1025, 0.5538, 0.5283], ["Ti", 0.7346, 0.6974, 0.7646], ["O", 0.397, 0.2085, 0.7088], ["N", 0.5791, 0.0635, 0.8448], ["N", 0.9942, 0.5362, 0.8248], ["Ti", 0.5475, 0.1155, 0.6072], ["Ti", 0.0087, 0.1177, 0.7962], ["O", 0.2636, 0.6088, 0.4366], ["Ti", 0.1313, 0.2421, 0.0405], ["O", 0.7863, 0.2102, 0.4602], ["N", 0.7293, 0.4495, 0.3949], ["N", 0.4713, 0.5344, 0.3492], ["Ti", 0.7238, 0.1669, 0.8553], ["Be", 0.5951, 0.7592, 0.5294], ["O", 0.6922, 0.3229, 0.7771], ["O", 0.4558, 0.9688, 0.6308], ["Be", 0.6054, 0.4058, 0.8577], ["Ti", 0.4283, 0.1663, 0.8951], ["Ti", 0.837, 0.0648, 0.1808], ["Ti", 0.9041, 0.8184, 0.0525], ["O", 0.9349, 0.473, 0.1716], ["Ti", 0.9893, 0.8981, 0.3185], ["N", 0.5064, 0.3201, 0.9404], ["N", 0.6833, 0.7165, 0.4069], ["Ti", 0.856, 0.4327, 0.7594], ["Ti", 0.6503, 0.2935, 0.4152], ["Ti", 0.4802, 0.9042, 0.7963], ["O", 0.0998, 0.0892, 0.9505], ["Ti", 0.2448, 0.6986, 0.0645], ["O", 0.1472, 0.2281, 0.7427], ["O", 0.974, 0.2951, 0.006], ["N", 0.9598, 0.9049, 0.5079], ["O", 0.1842, 0.7704, 0.8438], ["O", 0.8913, 0.751, 0.2271], ["N", 0.5543, 0.9449, 0.2169], ["N", 0.8105, 0.4501, 0.9501], ["O", 0.2344, 0.1262, 0.545], ["O", 0.1967, 0.412, 0.5922], ["N", 0.812, 0.7069, 0.9381], ["O", 0.2254, 0.5897, 0.2039], ["N", 0.1509, 0.2503, 0.2143], ["O", 0.3566, 0.0705, 0.2996], ["O", 0.1041, 0.9825, 0.7387], ["O", 0.3209, 0.3242, 0.411], ["Ti", 0.3802, 0.9389, 0.1876], ["N", 0.7134, 0.183, 0.0414], ["Ti", 0.3273, 0.4636, 0.3033], ["Ti", 0.5446, 0.3062, 0.1184], ["Ti", 0.6329, 0.5671, 0.299], ["O", 0.8949, 0.7633, 0.708], ["O", 0.537, 0.8528, 0.9536], ["Ti", 0.3364, 0.4192, 0.9703], ["Ti", 0.4317, 0.5979, 0.8003], ["O", 0.6263, 0.7928, 0.6765], ["O", 0.8772, 0.2373, 0.2297], ["O", 0.9496, 0.6589, 0.4796], ["O", 0.0723, 0.4926, 0.3523], ["O", 0.259, 0.882, 0.0515], ["O", 0.3405, 0.7855, 0.2424], ["O", 0.0037, 0.8692, 0.9279], ["Ti", 0.0156, 0.3343, 0.2858], ["Ti", 0.222, 0.1705, 0.3708], ["O", 0.1079, 0.7608, 0.3118], ["N", 0.752, 0.5542, 0.6693], ["Ti", 0.0149, 0.7091, 0.8259], ["N", 0.3494, 0.6021, 0.9653], ["Ti", 0.6994, 0.5841, 0.0102], ["O", 0.2383, 0.8613, 0.5793], ["Ti", 0.9986, 0.4881, 0.9891], ["Ti", 0.5989, 0.9916, 0.0337], ["Ti", 0.1128, 0.9811, 0.5527], ["Be", 0.3826, 0.8601, 0.5633], ["N", 0.9786, 0.977, 0.1596], ["O", 0.5582, 0.0809, 0.45], ["O", 0.0621, 0.2607, 0.4322], ["O", 0.1648, 0.4212, 0.0079], ["Be", 0.5155, 0.0824, 0.311], ["O", 0.9805, 0.1178, 0.5983], ["O", 0.2824, 0.2385, 0.9525], ["Ti", 0.8328, 0.0522, 0.5146], ["Ti", 0.8053, 0.3352, 0.0891], ["O", 0.8572, 0.0647, 0.8529]]}, "structure_after_r2scan": {"lattice_angstrom": [[10.857, 0.171, -0.098], [0.171, 10.591, -0.255], [-0.098, -0.255, 10.799]], "sites_fractional": [["Be", 0.9422, 0.7729, 0.5645], ["O", 0.5701, 0.2182, 0.2734], ["N", 0.8082, 0.9862, 0.3328], ["O", 0.9386, 0.2869, 0.7477], ["O", 0.5371, 0.2971, 0.553], ["Be", 0.2415, 0.6949, 0.3271], ["Be", 0.2321, 0.7646, 0.6885], ["N", 0.9619, 0.4429, 0.5783], ["O", 0.3553, 0.4396, 0.792], ["O", 0.3828, 0.7521, 0.7375], ["N", 0.0541, 0.6668, 0.066], ["Ti", 0.1869, 0.9353, 0.9006], ["Ti", 0.0185, 0.6274, 0.2362], ["O", 0.709, 0.0609, 0.6291], ["O", 0.4668, 0.1056, 0.0587], ["N", 0.6598, 0.4337, 0.1411], ["Ti", 0.7024, 0.827, 0.2732], ["Ti", 0.3767, 0.3791, 0.6158], ["O", 0.336, 0.9943, 0.8448], ["Be", 0.2652, 0.1643, 0.6815], ["O", 0.4538, 0.753, 0.4992], ["O", 0.6607, 0.6848, 0.1645], ["Be", 0.4105, 0.6138, 0.483], ["Ti", 0.0563, 0.2938, 0.6086], ["O", 0.1133, 0.6792, 0.6446], ["Ti", 0.8277, 0.5385, 0.5177], ["N", 0.5897, 0.5634, 0.8656], ["O", 0.7564, 0.9317, 0.0811], ["O", 0.3937, 0.3858, 0.1447], ["O", 0.4359, 0.5333, 0.611], ["O", 0.1191, 0.0134, 0.3722], ["Ti", 0.1028, 0.5477, 0.523], ["Ti", 0.7382, 0.7043, 0.7642], ["O", 0.3991, 0.2076, 0.7059], ["N", 0.5804, 0.0503, 0.8459], ["N", 0.9955, 0.5454, 0.8287], ["Ti", 0.5432, 0.1106, 0.5971], ["Ti", 0.0129, 0.124, 0.7973], ["O", 0.2676, 0.6011, 0.4399], ["Ti", 0.1359, 0.2465, 0.0388], ["O", 0.78, 0.2152, 0.4614], ["N", 0.7258, 0.4544, 0.3976], ["N", 0.4768, 0.5253, 0.3529], ["Ti", 0.7177, 0.1619, 0.8613], ["Be", 0.5901, 0.7644, 0.531], ["O", 0.699, 0.3185, 0.7881], ["O", 0.45, 0.9686, 0.6291], ["Be", 0.5995, 0.4024, 0.8563], ["Ti", 0.4306, 0.1626, 0.8962], ["Ti", 0.8358, 0.0679, 0.1811], ["Ti", 0.9129, 0.8216, 0.0515], ["O", 0.9364, 0.476, 0.1748], ["Ti", 0.99, 0.9012, 0.3205], ["N", 0.5065, 0.3186, 0.9367], ["N", 0.6768, 0.7295, 0.4061], ["Ti", 0.8533, 0.4365, 0.7728], ["Ti", 0.6445, 0.3009, 0.4174], ["Ti", 0.4876, 0.8988, 0.788], ["O", 0.1023, 0.0885, 0.9505], ["Ti", 0.2433, 0.6949, 0.08], ["O", 0.1517, 0.2258, 0.7469], ["O", 0.9785, 0.299, 0.0038], ["N", 0.9591, 0.9062, 0.5045], ["O", 0.1867, 0.7697, 0.8336], ["O", 0.8872, 0.7552, 0.2292], ["N", 0.5488, 0.9376, 0.2107], ["N", 0.8189, 0.4628, 0.9554], ["O", 0.2287, 0.1289, 0.5457], ["O", 0.1985, 0.4109, 0.5943], ["N", 0.7959, 0.719, 0.9361], ["O", 0.2303, 0.5825, 0.2106], ["N", 0.1528, 0.2487, 0.2134], ["O", 0.3528, 0.0697, 0.2938], ["O", 0.1003, 0.9802, 0.7368], ["O", 0.321, 0.319, 0.4098], ["Ti", 0.376, 0.9262, 0.1915], ["N", 0.7176, 0.1927, 0.0423], ["Ti", 0.3331, 0.4558, 0.3026], ["Ti", 0.5556, 0.2954, 0.1136], ["Ti", 0.6306, 0.5681, 0.2999], ["O", 0.8884, 0.7669, 0.6988], ["O", 0.5305, 0.8417, 0.948], ["Ti", 0.3394, 0.4185, 0.9759], ["Ti", 0.4272, 0.5992, 0.808], ["O", 0.6197, 0.7968, 0.6799], ["O", 0.8793, 0.2426, 0.2269], ["O", 0.9423, 0.6544, 0.474], ["O", 0.0768, 0.4931, 0.3525], ["O", 0.263, 0.8777, 0.0521], ["O", 0.3325, 0.7803, 0.2505], ["O", 0.0041, 0.8625, 0.9233], ["Ti", 0.0171, 0.3343, 0.285], ["Ti", 0.2207, 0.173, 0.3699], ["O", 0.1058, 0.7578, 0.3229], ["N", 0.754, 0.5508, 0.6741], ["Ti", 0.0197, 0.7147, 0.8058], ["N", 0.3473, 0.6031, 0.9752], ["Ti", 0.6977, 0.5946, 0.0054], ["O", 0.2376, 0.8607, 0.5761], ["Ti", 0.0032, 0.4962, 0.9914], ["Ti", 0.5943, 0.9766, 0.0325], ["Ti", 0.111, 0.983, 0.5502], ["Be", 0.3782, 0.86, 0.5594], ["N", 0.9759, 0.9729, 0.1561], ["O", 0.549, 0.0689, 0.4422], ["O", 0.0633, 0.2602, 0.4278], ["O", 0.1665, 0.4238, 0.0106], ["Be", 0.5104, 0.0827, 0.3038], ["O", 0.9809, 0.1227, 0.5952], ["O", 0.2854, 0.2378, 0.9518], ["Ti", 0.8303, 0.0565, 0.5132], ["Ti", 0.8091, 0.3438, 0.0906], ["O", 0.8601, 0.0753, 0.8424]]}, "run_times": ["r²SCAN and HSE06 on the channel's crystal in our DFT code (4 atoms): 11 s on 16 vCPUs (Intel Xeon).", "melt, quench and vibrations of the glass with PET-MAD, 6 runs (113 atoms): 1,085 to 2,674 s each on 4 vCPUs (AMD EPYC, Intel Xeon).", "r²SCAN relaxation of the glass in our DFT code, 6 runs (113 atoms): 223 to 890 s each on 16 vCPUs (AMD EPYC, Intel Xeon).", "levels of the glass in our DFT code, once with HSE06 and twice with dielectric-dependent PBE0, 6 runs (113 atoms): 370 to 786 s each on 16 vCPUs (AMD EPYC, Intel Xeon).", "melt and quench of the insulator on the channel with PET-MAD, 10 runs (294 atoms): 917 to 1,589 s each on 16 vCPUs (AMD EPYC, Intel Xeon).", "r²SCAN relaxation of the stack in our DFT code, 10 runs (384 atoms): 327 to 1,769 s each on 16 vCPUs (Intel Xeon)."]}